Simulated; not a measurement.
{"formula": "BeZnSn2As4", "space_group": "I-42m", "property": "surface energy and band edges", "of": {"face": "(1 1 0)", "terminations": ["half a plane of As, with 2 Sn at 0.11 Å beneath it as cut", "half a plane of As, with BeZnAs2 at 1.93 Å beneath it as cut"]}, "method": {"name": "r²SCAN on a slab, with HSE06 for the band edges that are marked so", "program": "dft", "known_error": "In our tests on ten faces, ionisation energies were on average 0.4 eV off in HSE06 and 0.8 in r²SCAN, and up to 1.1 and 1.7 too low (MgO), and seven faces' affinities 0.3 and 0.4 eV off on average, and up to 0.9 and 1.2; the surface energy is untested."}, "notes": ["The band edges given are the crystal's own.", "The surface stress is rough: in our test on one face of a metal, it went from 0.8 to 1.9 N/m with the mesh and the thickness.", "The cut leaves half of one plane on each side, and a face that ends in a whole plane can have very different values.", "The cut breaks 6.5 Sn–As (2.62 Å), 3.2 Zn–As (2.47 Å) and 1.1 Be–As (2.28 Å) bonds per nm², for the two new faces together.", "The slab's two sides differ, so its energy and stress are their means, and any pair of numbers is in the order of the terminations.", "The slab is bare and stoichiometric. A learned potential (PET-OMat) chose its cut and starting positions, from which r²SCAN relaxed it, with its middle held. A reconstruction may have been missed.", "The remaining notes are on the crystal's structure and ground state.", "With spin–orbit coupling a gap in r²SCAN is usually too narrow, so it needn't be nearer the real one than the gap without."], "caution": "Some of these results are doubtful; see the notes after them.", "structure": {"cell": {"a": 5.781, "c": 11.359}, "sites": [["Be", "2a", 0, 0, 0], ["Zn", "2b", 0, 0, 0.5], ["Sn", "4d", 0, 0.5, 0.25], ["As", "8i", 0.2364, 0.2364, 0.1066]], "relaxed_in": "r²SCAN", "starting_structure": "a calculated one from the Alexandria database", "slab": {"atoms": 80, "thickness_A": 20.4, "surface_cell": {"a": 7.0, "b": 13.51, "gamma": 100.9}}}, "values": {"mean_surface_energy_J_per_m2": 0.93, "ionisation_energy_eV": [4.8, 5.14], "electron_affinity_eV": [4.33, 4.67], "ionisation_energy_hse06_eV": [4.9, 5.35], "electron_affinity_hse06_eV": [4.1, 4.54], "work_function_eV": [4.58, 4.92], "mean_tensile_surface_stress_averaged_over_directions_N_per_m": 0.9, "outer_atoms_move_out_from_slab_middle_A": [{"As": 0.18}, {"As": -1.76}]}, "ground_state": {"method": "r²SCAN", "program": "dft", "energy_above_hull_meV_per_atom": 4, "magnetic_order": "none"}, "notes_on_the_results": {"notes": ["Relaxing forms new As–As bonds of 2.43 Å.", "It moves As atoms by up to 1.9 Å, so the values are of a face that has rearranged, and may no longer end as it was cut.", "The slab has no gap, because its faces have states of their own or charge passes between them. Moments or a larger reconstruction could open a gap and lower the energy.", "HSE06 was run on a mesh that is coarse for a slab with no gap, so its band edges are less sure.", "The values leave out spin–orbit coupling, which takes the crystal's gap from 0.48 to 0.37 eV, and can move both band edges.", "Another cut of this face gives 0.88 J/m², as the mean of its two sides.", "The remaining notes are on the crystal's structure and ground state.", "In r²SCAN, a gap as narrow as this crystal's is often half the real one, or less."]}, "run_times": {"this_property": ["The learned potential PET-OMat, first guess at the structure, which DFT may not use (8 atoms): 10 s on 4 vCPUs (Intel Xeon).", "The learned potential PET-OMat, screening and relaxations of candidate slabs, 4 runs (at most 128 atoms): from 54 s (1 face) to 4.4 min (13 faces) on 16 vCPUs, summing to 7.8 min.", "r²SCAN single point, 34 runs: from 14 s (16 atoms, 135 k-points) to 5.8 min (128 atoms, 21 k-points, cell with vacuum) on 16 vCPUs (AMD EPYC), summing to 53 min.", "r²SCAN single point, 10 runs: from 17 s (8 atoms, 175 k-points) to 2.4 min (8 atoms, 1,040 k-points) on 4 vCPUs (AMD EPYC), summing to 7.7 min.", "r²SCAN relaxation in a fixed cell, 12 runs (cell with vacuum): from 32 s (24 atoms, 16 k-points, 6 steps) to 4.9 min (80 atoms, 18 k-points, 7 steps) on 16 vCPUs (AMD EPYC), summing to 22 min.", "r²SCAN single point with band energies, 3 runs (64 atoms, cell with vacuum): from 1.9 min (16 k-points, bands at 16 k-points) to 2.7 min (15 k-points, bands at 17 k-points) on 16 vCPUs (AMD EPYC), summing to 6.9 min.", "r²SCAN single point with band energies, 2 runs (8 atoms, bands at 1 k-point): 7 s (75 k-points) and 9 s (5×5×5 k-mesh) on 4 vCPUs (AMD EPYC).", "HSE06 single point with band energies (8 atoms, 75 k-points, bands at 2 k-points): 17 s on 16 vCPUs (AMD EPYC).", "HSE06 single point, 5 runs (cell with vacuum): from 75 s (24 atoms, 9 k-points) to 5.0 min (48 atoms, 6 k-points) on 16 vCPUs (AMD EPYC), summing to 15 min.", "Together these used 28 vCPU-hours.", "These runs were for 8 cuts of its faces together."]}}